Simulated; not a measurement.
{"subject": "Diffusion of Ar along the coincidence interface of Rh(111) with β-Si3N4(0001)", "series": ["Solutes and the host's own atoms diffusing along the coincidence interface of Rh(111) with β-Si3N4(0001), in which the moving element changes", "Diffusion of Ar along interfaces of Rh (fcc), in which the liner or cap changes"], "method": "Plane-wave PAW r²SCAN, at a cutoff of 510 eV, with no spin–orbit coupling, zero-point energy, tunnelling or entropy. The periodic cell has 293 sites and one defect, 13.4 Å from its images. Its size is fixed, as are the atoms at its second interface, 10.7 Å away through the Rh and 12.0 Å on the other side. The perfect crystal's cell has 108 sites, and meshes that are about as dense. A learned potential proposed the defect's forms and the hops between them, some of several atoms at once, from 4.4 Å into the Rh, where heights are negative, to 1.0 Å beyond the interface. The guest wasn't tried on the sites of the Si3N4 or inside that, where it may lie lower. An optimiser of ours then relaxed on r²SCAN's forces the forms that might be lowest, and the forms and saddles of the lowest routes, aiming at 0.03 eV/Å, on 2 k-points and with a Gaussian smearing of 0.25 eV. Those runs had no spin. It passed by those of the host's hops that the potential, corrected by the case's DFT results, put about 0.3 eV or more under their route's top. Hops in which atoms pass from site to site in a ring round the cell were left out. Each relaxed hop was traced from end to end, in steps that move no atom by more than about 1 Å, so a short one may have no points but its ends and its top. No frequencies were calculated. Each energy is a single point on 19 k-points, with a search for lower electronic states, extrapolated from a smearing of 0.15 eV. There the program solves a few k-points and interpolates to the rest, and the search's trials take a coarser mesh. The other methods are such single points on r²SCAN's deciding structures, on 19 k-points, scaled to their own volume of Rh: PBEsol (480 eV, lengths × 0.9943) and RPBE (480 eV, lengths × 1.0142). Lengths, charges and moments are r²SCAN's. A route is a chain of hops that carries Ar on without end, at least partly along the named direction, and its migration barrier is its highest point over that defect's lowest form. A guest and its vacancy or extra atom travel together, within about half the cell's width, so routes on which they part are left out. Each activation energy counts from the lowest state in its own cell, so where the interface binds the mover it can have a higher one than the crystal and still carry more. An activation energy adds the cost of forming that defect from the lowest state of Ar in the same cell, with the host's atoms taken from or given to the perfect crystal.", "known_errors": "In random cases without a gap, a second search, twice as hard and on another potential, changed the easiest direction's value by 0.03 eV on average (2% of the mean value), and by over 0.1 eV in 4 of 32, and the other direction's by 0.02 eV on average (1% of the mean value), and by over 0.1 eV in 3 of 32. In tests, mostly of metals' grain boundaries, a new search in a cell of about twice the area changed the easiest direction's value by 0.15 eV on average (8% of the mean value), and by over 0.1 eV in 7 of 12, and the other direction's by 0.13 eV on average (6% of the mean value), and by over 0.1 eV in 3 of 11. One ordered boundary or interface at 0 K isn't a real one, which is more disordered and has many routes.", "lab_check": "This sort missed its lab check, of activation energies along wires' interfaces. Differences between liners or caps were off by 0.39 eV, or 128% of their measured size. Real liners and caps are often amorphous, and ours are crystals.", "clean_interface": {"method": "r²SCAN", "surface_cells_of_wire_and_partner": [25, 3], "angle_between_their_shortest_lattice_vectors_deg": 30.0, "wire_strain_percent": 0, "partner_principal_strains_percent": [2.0, 2.0], "wire_thickness_A": 10.7, "partner_thickness_A": 12.0, "wire_atoms_in_a_full_layer": 25, "wire_atoms_added_at_the_interface": 0, "wires_outer_layers": [{"atoms": 25, "spacing_from_the_partners_first_layer_A": 1.95}], "pairs_across_the_interface": {"Rh-N": {"shortest_A": 2.08, "within_2.56_A": {"pairs_per_nm2": 11.5, "mean_A": 2.2}}, "Rh-Si": {"shortest_A": 2.26, "within_3.04_A": {"pairs_per_nm2": 19.2, "mean_A": 2.67}}}, "work_of_separation_J_m2": 2.5, "work_of_parting_one_layer_within_the_wire_J_m2": 3.88, "found_by": "learned potentials' searches over translations and the number of the wire's atoms, with the lowest forms relaxed in r²SCAN. The orientation and termination were chosen, and the interface was kept sharp."}, "doubts": ["Some of these results are doubtful; see the notes after them."], "in_the_perfect_crystal": [{"defect": "Ar on a site", "searched": {"PET-MAD": {"starts": 5, "forms": 1}, "r²SCAN": {"forms": 1}}, "forms": [{"form": "A", "Ar": {"neighbours_A": {"Rh": [2.77, 2.77, 2.77, 2.77, 2.77, 2.77, 2.77, 2.77, 2.77, 2.77, 2.77, 2.77]}, "next_atom_beyond_those_A": 3.78, "Voronoi_volume_A3": 15.0, "from_the_nearest_Rh_site_A": 0.0, "Bader_charge_e": -0.1}, "over_the_lowest_form_eV": {"r²SCAN": 0.0}}], "lowest_form_over_the_lowest_state_of_Ar_here_eV": {"r²SCAN": 0.0, "PBEsol": 0.0, "RPBE": 0.0}}, {"defect": "Ar in place of Rh, with one Rh vacancy", "searched": {"PET-MAD": {"starts": 20, "forms": 4, "paths": 8}, "r²SCAN": {"forms": 2, "paths": 1}}, "forms": [{"form": "A", "Ar": {"neighbours_A": {"Rh": [2.46, 2.46, 2.46, 2.47]}, "next_atom_beyond_those_A": 3.05, "Voronoi_volume_A3": 17.9, "from_the_nearest_Rh_site_A": 1.34, "Bader_charge_e": -0.07}, "emptiest_Rh_site_before_it_was_emptied": {"neighbours_A": {"Rh": [2.69, 2.69, 2.69, 2.69, 2.69, 2.69, 2.69, 2.69, 2.69, 2.69, 2.69, 2.69]}, "next_atom_beyond_those_A": 3.8, "Voronoi_volume_A3": 13.7}, "nearest_atom_to_that_site_now_A": 1.35, "Ar_to_that_A": 1.35, "over_the_lowest_form_eV": {"r²SCAN": 0.0}}, {"form": "B", "Ar": {"neighbours_A": {"Rh": [2.75, 2.75, 2.75, 2.75, 2.75, 2.77, 2.77, 2.79, 2.79, 2.8, 2.82, 2.82]}, "next_atom_beyond_those_A": 3.73, "Voronoi_volume_A3": 15.1, "from_the_nearest_Rh_site_A": 0.07, "Bader_charge_e": -0.1}, "emptiest_Rh_site_before_it_was_emptied": {"neighbours_A": {"Rh": [2.69, 2.69, 2.69, 2.69, 2.69, 2.69, 2.69, 2.69, 2.69, 2.69, 2.69, 2.69]}, "next_atom_beyond_those_A": 3.8, "Voronoi_volume_A3": 13.7}, "nearest_atom_to_that_site_now_A": 2.56, "Ar_to_that_A": 4.59, "over_the_lowest_form_eV": {"r²SCAN": 1.34}}], "lowest_form_over_the_lowest_state_of_Ar_here_eV": {"r²SCAN": 0.36, "PBEsol": 0.62, "RPBE": 0.38}, "main_hops": [{"hop": 1, "between_forms": ["A", "B"], "atoms_that_move_A": [["Rh", 2.53], ["Ar", 1.28]], "Ar_at_the_top": {"neighbours_A": {"Rh": [2.53, 2.54, 2.6, 2.66, 2.81, 2.86, 2.97, 2.98, 2.99, 3.04, 3.07]}, "next_atom_beyond_those_A": 3.2, "Voronoi_volume_A3": 16.0, "Bader_charge_e": -0.09}, "top_over_its_two_ends_eV": {"r²SCAN": [2.35, 1.02]}, "top_over_the_lowest_form_eV": {"r²SCAN": 2.35}}], "lowest_route_in_any_direction": {"hops_in_a_repeat": 4, "repeat_A": 2.69, "highest_hop": 1, "migration_barrier_eV": {"r²SCAN": 2.35, "PBEsol": 2.48, "RPBE": 2.16}}}, {"defect": "Ar as an interstitial, or on a site beside an interstitial Rh atom", "not_calculated": "The learned potential put this defect's forms, and any routes that it found, over 1 eV above another's."}], "at_the_interface": [{"defect": "Ar on a site", "searched": {"PET-MAD": {"starts": 34, "forms": 18}, "r²SCAN": {"forms": 2}}, "forms": [{"form": "A", "Ar": {"height_A": -0.42, "neighbours_A": {"Rh": [2.65, 2.65, 2.65, 2.88, 2.88, 2.89, 3.2, 3.21, 3.21], "N": [2.75, 2.86, 2.87, 2.87], "Si": [3.27, 3.27, 3.27]}, "next_atom_beyond_those_A": 3.92, "Voronoi_volume_A3": 16.6, "from_the_nearest_Rh_site_A": 0.64, "Bader_charge_e": -0.05}, "over_the_lowest_form_eV": {"r²SCAN": 0.0}}], "lowest_form_over_the_lowest_state_of_Ar_here_eV": {"r²SCAN": 0.27, "PBEsol": 0.12, "RPBE": 0.35}}, {"defect": "Ar in place of Rh, with one Rh vacancy", "searched": {"PET-MAD": {"starts": 292, "forms": 205, "paths": 192}, "r²SCAN": {"forms": 9, "paths": 8, "further_tops_looked_at": 3}}, "forms": [{"form": "A", "Ar": {"height_A": -0.53, "neighbours_A": {"Rh": [2.41, 2.64, 2.81], "N": [2.69, 2.86]}, "next_atom_beyond_those_A": 3.16, "Voronoi_volume_A3": 20.6, "from_the_nearest_Rh_site_A": 1.46, "Bader_charge_e": -0.02}, "emptiest_Rh_site_before_it_was_emptied": {"height_A": -1.03, "neighbours_A": {"Rh": [2.61, 2.64, 2.66, 2.66, 2.69, 2.69, 2.69, 2.71, 2.72], "Si": [2.94], "N": [3.04, 3.05]}, "next_atom_beyond_those_A": 3.53, "Voronoi_volume_A3": 15.2}, "nearest_atom_to_that_site_now_A": 1.46, "Ar_to_that_A": 1.46, "over_the_lowest_form_eV": {"r²SCAN": 0.0}}, {"form": "B", "Ar": {"height_A": -0.11, "neighbours_A": {"Rh": [2.48, 2.91, 2.97], "N": [2.71, 2.78, 3.04, 3.21], "Si": [2.74, 2.95]}, "next_atom_beyond_those_A": 3.26, "Voronoi_volume_A3": 19.6, "from_the_nearest_Rh_site_A": 1.07, "Bader_charge_e": -0.06}, "emptiest_Rh_site_before_it_was_emptied": {"height_A": -1.0, "neighbours_A": {"N": [2.08], "Si": [2.4], "Rh": [2.61, 2.62, 2.64, 2.64, 2.66, 2.71, 2.72, 2.73, 2.85]}, "next_atom_beyond_those_A": 3.29, "Voronoi_volume_A3": 12.8}, "nearest_atom_to_that_site_now_A": 1.97, "Ar_to_that_A": 2.27, "over_the_lowest_form_eV": {"r²SCAN": 0.67}}, {"form": "C", "Ar": {"height_A": 1.2, "neighbours_A": {"Rh": [2.59, 3.24, 3.26], "N": [2.69, 2.7, 2.74, 2.76, 2.82, 2.82], "Si": [2.77, 2.82, 2.88, 2.9, 3.05, 3.12]}, "next_atom_beyond_those_A": 3.47, "Voronoi_volume_A3": 17.8, "from_the_nearest_Rh_site_A": 2.37, "Bader_charge_e": -0.06}, "emptiest_Rh_site_before_it_was_emptied": {"height_A": -0.85, "neighbours_A": {"N": [2.11]}, "next_atom_beyond_those_A": 2.63, "Voronoi_volume_A3": 14.3}, "nearest_atom_to_that_site_now_A": 2.4, "Ar_to_that_A": 2.62, "over_the_lowest_form_eV": {"r²SCAN": 1.79}}, {"form": "D", "Ar": {"height_A": 0.95, "neighbours_A": {"Rh": [2.42, 3.21], "N": [2.68, 2.69, 2.73, 2.78, 2.89, 2.97], "Si": [2.73, 2.84, 2.85, 2.94, 3.11, 3.28]}, "next_atom_beyond_those_A": 3.64, "Voronoi_volume_A3": 18.0, "from_the_nearest_Rh_site_A": 2.15, "Bader_charge_e": -0.05}, "emptiest_Rh_site_before_it_was_emptied": {"height_A": -0.85, "neighbours_A": {"N": [2.11]}, "next_atom_beyond_those_A": 2.63, "Voronoi_volume_A3": 14.3}, "nearest_atom_to_that_site_now_A": 2.38, "Ar_to_that_A": 2.44, "over_the_lowest_form_eV": {"r²SCAN": 2.0}}], "lowest_form_over_the_lowest_state_of_Ar_here_eV": {"r²SCAN": 0.0, "PBEsol": 0.0, "RPBE": 0.0}, "main_hops": [{"hop": 1, "between_forms": ["D", "B"], "atoms_that_move_A": [["Rh", 2.96], ["Ar", 1.16]], "Ar_at_the_top": {"height_A": 1.35, "neighbours_A": {"Rh": [2.55], "N": [2.65, 2.67, 2.73, 2.75, 2.77, 2.8], "Si": [2.78, 2.82, 2.84, 2.86, 3.01, 3.03]}, "next_atom_beyond_those_A": 3.37, "Voronoi_volume_A3": 16.7, "Bader_charge_e": -0.06}, "top_over_its_two_ends_eV": {"r²SCAN": [0.56, 1.88]}, "top_over_the_lowest_form_eV": {"r²SCAN": 2.56}}, {"hop": 2, "between_forms": ["C", "D"], "atoms_that_move_A": [["Rh", 2.84], ["Rh", 2.46]], "Rh_at_the_top": {"height_A": -0.95, "neighbours_A": {"Si": [2.27], "Rh": [2.5, 2.56, 2.67, 2.78, 2.83], "N": [2.7]}, "next_atom_beyond_those_A": 2.98, "Voronoi_volume_A3": 16.3, "Bader_charge_e": -0.37}, "top_over_its_two_ends_eV": {"r²SCAN": [0.93, 0.72]}, "top_over_the_lowest_form_eV": {"r²SCAN": 2.72}}], "lowest_route_along_[-101]": {"hops_in_a_repeat": 18, "repeat_A": {"[-101]": 13.44, "[1-21]": 0.0}, "highest_hop": 2, "migration_barrier_eV": {"r²SCAN": 2.72, "PBEsol": 2.55, "RPBE": 2.77}}, "lowest_route_along_[1-21]": {"hops_in_a_repeat": 18, "repeat_A": {"[-101]": 6.72, "[1-21]": 11.64}, "highest_hop": 2, "migration_barrier_eV": {"r²SCAN": 2.72, "PBEsol": 2.55, "RPBE": 2.77}}}, {"defect": "Ar as an interstitial, or on a site beside an interstitial Rh atom", "searched": {"PET-MAD": {"starts": 273, "forms": 101, "paths": 512}, "r²SCAN": {"forms": 16, "paths": 8, "further_tops_looked_at": 24}}, "forms": [{"form": "A", "Ar": {"height_A": -0.43, "neighbours_A": {"Rh": [2.61, 2.68, 2.7, 2.81, 2.85, 2.95, 3.16, 3.21, 3.22], "N": [2.77, 2.83, 2.83, 2.85], "Si": [3.24, 3.26, 3.3]}, "next_atom_beyond_those_A": 3.84, "Voronoi_volume_A3": 16.6, "from_the_nearest_Rh_site_A": 0.63, "Bader_charge_e": -0.05}, "Rh_atom_farthest_off_a_site": {"height_A": 0.98, "neighbours_A": {"N": [2.02, 2.18, 2.2]}, "next_atom_beyond_those_A": 2.44, "Voronoi_volume_A3": 14.0, "from_the_nearest_Rh_site_A": 2.41}, "Ar_to_that_A": 4.72, "host_atoms_well_off_their_sites": 2, "over_the_lowest_form_eV": {"r²SCAN": 0.0}}, {"form": "B", "Ar": {"height_A": -1.04, "neighbours_A": {"Rh": [2.35, 2.36]}, "next_atom_beyond_those_A": 2.65, "Voronoi_volume_A3": 15.2, "from_the_nearest_Rh_site_A": 0.47, "Bader_charge_e": -0.08}, "Rh_atom_farthest_off_a_site": {"height_A": 0.51, "neighbours_A": {"N": [2.1, 2.17, 2.22], "Ar": [2.36], "Si": [2.38, 2.41], "Rh": [2.39, 2.56]}, "next_atom_beyond_those_A": 2.67, "Voronoi_volume_A3": 11.2, "from_the_nearest_Rh_site_A": 2.01}, "Ar_to_that_A": 2.36, "host_atoms_well_off_their_sites": 1, "over_the_lowest_form_eV": {"r²SCAN": 3.86}}, {"form": "C", "Ar": {"height_A": -0.1, "neighbours_A": {"Rh": [2.26, 2.31, 2.34], "N": [2.52, 2.78, 2.78], "Si": [2.75]}, "next_atom_beyond_those_A": 2.93, "Voronoi_volume_A3": 14.7, "from_the_nearest_Rh_site_A": 1.23, "Bader_charge_e": -0.06}, "Rh_atom_farthest_off_a_site": {"height_A": -0.27, "neighbours_A": {"N": [2.02], "Ar": [2.26], "Si": [2.31], "Rh": [2.34, 2.53, 2.54]}, "next_atom_beyond_those_A": 2.86, "Voronoi_volume_A3": 12.9, "from_the_nearest_Rh_site_A": 1.54}, "Ar_to_that_A": 2.26, "host_atoms_well_off_their_sites": 2, "over_the_lowest_form_eV": {"r²SCAN": 3.89}}], "lowest_form_over_the_lowest_state_of_Ar_here_eV": {"r²SCAN": 0.87, "PBEsol": 0.67, "RPBE": 0.97}, "main_hops": [{"hop": 1, "between_forms": ["one that isn't listed", "B"], "atoms_that_move_A": [["Ar", 1.61], ["Rh", 1.36], ["Rh", 1.26]], "Ar_at_the_top": {"height_A": -1.36, "neighbours_A": {"Rh": [2.23, 2.43, 2.51, 2.58, 2.6, 2.67, 2.82, 2.89, 2.98], "N": [2.73]}, "next_atom_beyond_those_A": 3.29, "Voronoi_volume_A3": 13.8, "Bader_charge_e": -0.09}, "top_over_the_lowest_form_eV": {"r²SCAN": 4.2}}, {"hop": 2, "between_forms": ["C", "B"], "atoms_that_move_A": [["Rh", 1.23], ["Ar", 1.11]], "Ar_at_the_top": {"height_A": -0.28, "neighbours_A": {"Rh": [2.26, 2.27, 2.45], "N": [2.65], "Si": [2.73]}, "next_atom_beyond_those_A": 2.87, "Voronoi_volume_A3": 15.3, "Bader_charge_e": -0.07}, "top_over_its_two_ends_eV": {"r²SCAN": [0.39, 0.43]}, "top_over_the_lowest_form_eV": {"r²SCAN": 4.28}}, {"hop": 3, "between_forms": ["C", "one that isn't listed"], "atoms_that_move_A": [["Rh", 1.65], ["Ar", 1.36], ["Rh", 0.8]], "Ar_at_the_top": {"height_A": 0.1, "neighbours_A": {"Rh": [2.19, 2.28, 2.32], "N": [2.54, 2.57, 2.64], "Si": [2.62, 2.68]}, "next_atom_beyond_those_A": 2.79, "Voronoi_volume_A3": 13.3, "Bader_charge_e": -0.07}, "top_over_the_lowest_form_eV": {"r²SCAN": 4.29}}], "lowest_route_along_[-101]": {"hops_in_a_repeat": 24, "repeat_A": {"[-101]": 6.72, "[1-21]": 11.64}, "highest_hop": 3, "migration_barrier_eV": {"r²SCAN": 4.29, "PBEsol": 4.39, "RPBE": 3.94}}, "lowest_route_along_[1-21]": {"hops_in_a_repeat": 24, "repeat_A": {"[-101]": 6.72, "[1-21]": 11.64}, "highest_hop": 3, "migration_barrier_eV": {"r²SCAN": 4.29, "PBEsol": 4.39, "RPBE": 3.94}}}], "result": {"in the perfect crystal": {"carried_in_r²SCAN_by": "Ar in place of Rh, with one Rh vacancy", "activation_energy_eV": {"r²SCAN": 2.72, "PBEsol": 3.1, "RPBE": 2.54}}, "along [-101]": {"carried_in_r²SCAN_by": "Ar in place of Rh, with one Rh vacancy", "activation_energy_eV": {"r²SCAN": 2.72, "PBEsol": 2.55, "RPBE": 2.77}}, "along [1-21]": {"carried_in_r²SCAN_by": "Ar in place of Rh, with one Rh vacancy", "activation_energy_eV": {"r²SCAN": 2.72, "PBEsol": 2.55, "RPBE": 2.77}}, "segregation_energy_eV_negative_if_bound": {"r²SCAN": -3.47, "PBEsol": -3.24, "RPBE": -3.33}, "easiest_top_over_the_lowest_state_in_the_perfect_crystal_eV": {"r²SCAN": -0.75, "PBEsol": -0.69, "RPBE": -0.56}, "easiest_direction_less_the_perfect_crystal_eV": {"r²SCAN": 0.0, "PBEsol": -0.55, "RPBE": 0.22}, "agreement": "The methods disagree on the sign. In PBEsol the activation energy is lower along the interface. In RPBE the activation energy is higher along the interface. In r²SCAN the difference is within 0.05 eV of zero. They span 0.77 eV, or 140% of the largest.", "with_the_segregation_energy_counted": {"about": "That difference plus the segregation energy is the change in the activation energy of the flux of Ar, while it's dilute and in equilibrium with the perfect crystal. A strongly bound one soon fills its sites, and then gains less.", "easiest_direction_less_the_perfect_crystal_eV": {"r²SCAN": -3.46, "PBEsol": -3.79, "RPBE": -3.11}, "agreement": "The methods agree on the sign. In r²SCAN, PBEsol and RPBE that flux has a lower activation energy along the interface. They span 0.68 eV, or 18% of the largest."}, "log10_rates": {"about": "The common logarithm of (kT/h) exp(−E/kT), per second, with that activation energy as E. The prefactor is assumed, and entropies and correlation are left out, so it may be off by a few powers of ten.", "at_100_C": {"easiest direction": {"r²SCAN": -23.8, "PBEsol": -21.5, "RPBE": -24.5, "spread": 3.0}, "perfect crystal": {"r²SCAN": -23.8, "PBEsol": -29.0, "RPBE": -21.4, "spread": 7.6}}, "at_400_C": {"easiest direction": {"r²SCAN": -7.2, "PBEsol": -5.9, "RPBE": -7.6, "spread": 1.7}, "perfect crystal": {"r²SCAN": -7.2, "PBEsol": -10.1, "RPBE": -5.9, "spread": 4.2}}}}, "structures": {"of": "Ar in place of Rh, with one Rh vacancy, at the interface, relaxed in r²SCAN", "cell_A": [[13.4368, 0.0, 0.0], [-6.7184, 11.6366, 0.0], [0.0, 0.0, 22.7301]], "interface_at_z_A": 11.37, "symbols": "Si Si Si N N N N Si Si Si N N N N Si Si Si N N N N Si Si Si N N N N Si Si Si N N N N Si Si Si N N N N Rh Rh Rh Rh Rh Rh Rh Rh Rh Rh Rh Rh Rh Rh Rh Rh Rh Rh Rh Rh Rh Rh Rh Rh Rh Si Si Si N N N N Si Si Si N N N N Si Si Si N N N N Si Si Si N N N N Si Si Si N N N N Si Si Si N N N N Si Si Si N N N N Si Si Si N N N N Si Si Si N N N N Si Si Si N N N N Si Si Si N N N N Si Si Si N N N N Si Si Si N N N N Si Si Si N N N N Si Si Si N N N N Si Si Si N N N N Si Si Si N N N N Si Si Si N N N N Rh Rh Rh Rh Rh Rh Rh Rh Rh Rh Rh Rh Rh Rh Rh Rh Rh Rh Rh Rh Rh Rh Rh Rh Rh Rh Rh Rh Rh Rh Rh Rh Rh Rh Rh Rh Rh Rh Rh Rh Rh Rh Rh Rh Rh Rh Rh Rh Rh Rh Rh Rh Rh Rh Rh Rh Rh Rh Rh Rh Rh Rh Rh Rh Rh Rh Rh Rh Rh Rh Rh Rh Rh Rh Rh Rh Rh Rh Rh Rh Rh Rh Rh Rh Rh Rh Rh Rh Rh Rh Rh Rh Rh Rh Rh Rh Rh Rh Ar", "lowest_form_A": [[5.54, 6.32, 21.01], [5.15, 9.35, 21.0], [2.75, 7.55, 20.96], [4.5, 7.74, 21.07], [11.21, 1.06, 20.9], [6.91, 1.42, 20.9], [2.03, 9.16, 20.9], [-1.2, 10.26, 21.0], [5.16, 1.6, 20.96], [-4.02, 11.43, 21.01], [-2.27, 11.63, 21.07], [4.49, 4.95, 20.89], [0.19, 5.29, 20.89], [2.04, 1.4, 20.89], [-1.2, 2.49, 20.96], [-1.53, 5.52, 21.01], [9.48, 3.67, 21.0], [-2.23, 3.91, 21.07], [-2.25, 8.87, 20.9], [6.88, 9.14, 20.9], [8.8, 5.27, 20.9], [7.87, 1.4, 22.33], [1.57, 10.0, 22.33], [10.71, 0.25, 22.33], [8.96, 0.0, 22.29], [2.17, 6.68, 22.28], [6.59, 6.1, 22.42], [4.6, 10.22, 22.42], [1.18, 5.32, 22.3], [1.52, 2.25, 22.3], [4.01, 4.08, 22.3], [2.24, 3.88, 22.2], [-4.73, 10.64, 22.42], [-0.17, 10.3, 22.42], [4.7, 2.54, 22.28], [7.78, 9.15, 22.37], [8.34, 6.04, 22.37], [-2.68, 8.09, 22.37], [-4.48, 7.76, 22.28], [9.01, 2.75, 22.42], [-0.16, 2.42, 22.28], [-1.86, 6.54, 22.42], [-5.71, 11.63, 1.37], [-0.47, 2.35, 1.54], [-1.8, 4.59, 1.66], [-3.11, 6.84, 1.65], [-4.36, 9.4, 1.65], [3.65, 0.03, 1.66], [2.27, 2.32, 1.72], [0.87, 4.64, 1.72], [-0.51, 6.89, 1.37], [-1.77, 9.26, 1.48], [-0.43, 11.61, 1.4], [4.92, 2.31, 1.54], [3.58, 4.69, 1.72], [2.26, 6.99, 1.54], [0.9, 9.22, 1.62], [8.96, 0.0, 1.68], [7.53, 2.38, 1.62], [6.22, 4.76, 1.37], [4.87, 7.02, 1.66], [3.6, 9.34, 1.4], [11.73, 0.05, 1.62], [10.27, 2.33, 1.4], [8.9, 4.66, 1.48], [7.47, 7.04, 1.65], [6.3, 9.36, 1.48], [5.58, 6.36, 12.31], [5.19, 9.52, 12.31], [2.8, 7.53, 12.36], [4.58, 7.84, 12.37], [11.21, 1.21, 12.38], [6.73, 1.51, 12.4], [2.12, 9.1, 12.35], [-1.19, 10.06, 12.33], [5.05, 1.57, 12.39], [-4.03, 11.38, 12.31], [-2.25, 11.51, 12.38], [4.48, 5.0, 12.27], [0.12, 5.29, 12.28], [2.07, 1.38, 12.28], [-1.23, 2.59, 12.37], [-1.6, 5.58, 12.32], [9.29, 3.75, 12.34], [11.07, 3.96, 12.38], [-2.26, 8.73, 12.32], [6.92, 9.34, 12.26], [8.66, 5.34, 12.31], [7.84, 1.43, 13.69], [1.56, 10.03, 13.67], [10.67, 0.27, 13.69], [8.92, 0.03, 13.66], [2.24, 6.68, 13.76], [6.49, 6.36, 13.78], [4.69, 10.31, 13.76], [1.17, 5.29, 13.67], [1.54, 2.29, 13.68], [3.94, 4.11, 13.68], [2.21, 3.9, 13.59], [-4.51, 10.6, 13.78], [-0.2, 10.16, 13.74], [4.58, 2.48, 13.79], [7.9, 9.22, 13.7], [8.21, 6.2, 13.73], [-2.79, 7.94, 13.74], [-4.53, 7.79, 13.68], [8.87, 2.86, 13.75], [-0.2, 2.52, 13.77], [-2.06, 6.37, 13.79], [5.48, 6.36, 15.2], [5.17, 9.4, 15.18], [2.7, 7.58, 15.18], [4.45, 7.78, 15.15], [11.18, 1.06, 15.18], [6.91, 1.45, 15.18], [2.0, 9.19, 15.16], [-1.21, 10.22, 15.17], [5.16, 1.63, 15.2], [-4.0, 11.47, 15.19], [4.47, 0.01, 15.16], [4.46, 4.92, 15.15], [0.21, 5.33, 15.15], [1.99, 1.43, 15.15], [-1.22, 2.47, 15.19], [-1.55, 5.49, 15.2], [9.42, 3.7, 15.18], [11.18, 3.89, 15.16], [-2.26, 8.8, 15.17], [6.92, 9.22, 15.16], [8.71, 5.31, 15.17], [7.9, 1.43, 16.6], [1.52, 10.04, 16.6], [10.69, 0.21, 16.6], [8.94, 0.01, 16.6], [2.21, 6.74, 16.62], [6.48, 6.34, 16.63], [4.7, 10.24, 16.63], [1.18, 5.31, 16.59], [1.52, 2.28, 16.6], [3.97, 4.08, 16.6], [2.22, 3.89, 16.58], [-4.51, 10.62, 16.63], [-0.24, 10.21, 16.62], [4.69, 2.48, 16.63], [7.9, 9.19, 16.6], [8.23, 6.16, 16.61], [-2.75, 7.96, 16.62], [-4.5, 7.77, 16.61], [8.93, 2.86, 16.62], [-0.23, 2.46, 16.62], [-2.02, 6.35, 16.64], [5.51, 6.35, 18.09], [5.18, 9.38, 18.07], [2.72, 7.58, 18.06], [4.47, 7.77, 18.09], [11.2, 1.03, 18.05], [6.93, 1.45, 18.05], [1.99, 9.18, 18.04], [-1.21, 10.23, 18.07], [5.18, 1.62, 18.07], [-4.0, 11.45, 18.08], [4.47, 0.01, 18.09], [4.49, 4.92, 18.04], [0.21, 5.33, 18.04], [1.99, 1.42, 18.04], [-1.21, 2.47, 18.07], [-1.54, 5.5, 18.09], [9.44, 3.7, 18.07], [-2.25, 3.89, 18.09], [-2.23, 8.8, 18.06], [6.93, 9.2, 18.05], [8.71, 5.3, 18.05], [7.92, 1.43, 19.48], [1.52, 10.04, 19.48], [10.7, 0.19, 19.48], [8.95, 0.0, 19.51], [2.23, 6.73, 19.49], [6.5, 6.32, 19.53], [4.69, 10.22, 19.53], [1.2, 5.31, 19.47], [1.52, 2.27, 19.48], [3.99, 4.07, 19.48], [2.23, 3.88, 19.49], [-4.51, 10.6, 19.53], [-0.23, 10.22, 19.52], [4.7, 2.46, 19.5], [7.9, 9.18, 19.49], [8.25, 6.15, 19.5], [-2.74, 7.96, 19.5], [-4.49, 7.76, 19.52], [8.96, 2.85, 19.52], [-0.23, 2.46, 19.49], [-2.01, 6.36, 19.54], [-4.47, 10.87, 3.79], [0.89, 1.53, 3.76], [-0.48, 3.83, 3.83], [-1.78, 6.19, 3.79], [-3.1, 8.51, 3.75], [-1.76, 10.86, 3.8], [3.64, 1.54, 3.82], [2.24, 3.87, 3.87], [0.89, 6.22, 3.77], [-0.45, 8.52, 3.8], [0.9, 10.84, 3.8], [6.3, 1.52, 3.68], [4.96, 3.87, 3.76], [3.57, 6.24, 3.82], [2.26, 8.56, 3.69], [3.6, 10.85, 3.8], [8.96, 1.56, 3.8], [7.62, 3.88, 3.8], [6.26, 6.2, 3.79], [4.92, 8.54, 3.8], [6.29, 10.86, 3.8], [11.62, 1.54, 3.69], [10.3, 3.85, 3.8], [8.93, 6.18, 3.75], [7.62, 8.56, 3.75], [-3.12, 10.07, 5.97], [2.23, 0.78, 5.95], [0.88, 3.1, 6.01], [-0.43, 5.43, 5.95], [-1.77, 7.74, 5.96], [-0.44, 10.09, 6.0], [4.96, 0.78, 5.97], [3.59, 3.08, 6.0], [2.26, 5.44, 6.0], [0.91, 7.76, 5.96], [2.24, 10.06, 5.95], [7.62, 0.78, 5.95], [6.28, 3.08, 5.96], [4.93, 5.4, 5.94], [3.58, 7.76, 5.98], [4.95, 10.06, 5.99], [10.33, 0.76, 5.95], [8.97, 3.09, 6.01], [7.62, 5.41, 5.97], [6.29, 7.75, 5.96], [-5.8, 10.09, 5.97], [12.99, 0.77, 5.98], [11.65, 3.06, 5.99], [10.3, 5.42, 5.97], [-4.47, 7.75, 5.89], [-1.78, 9.34, 8.19], [3.58, 0.02, 8.09], [2.24, 2.32, 8.16], [0.9, 4.66, 8.16], [-0.41, 6.99, 8.12], [0.87, 9.32, 8.18], [6.31, 0.04, 8.17], [4.92, 2.33, 8.25], [3.6, 4.63, 8.15], [2.24, 6.95, 8.26], [3.56, 9.26, 8.16], [8.99, -0.02, 8.07], [7.66, 2.33, 8.19], [6.29, 4.6, 8.12], [4.95, 6.91, 8.09], [6.3, 9.25, 8.17], [4.96, 11.58, 8.2], [10.34, 2.27, 8.2], [9.01, 4.63, 8.2], [7.67, 6.98, 8.13], [-4.45, 9.24, 8.13], [0.89, -0.01, 8.14], [-0.43, 2.31, 8.28], [-1.74, 4.65, 8.1], [-3.16, 6.98, 8.13], [-0.46, 8.6, 10.38], [-1.79, 10.99, 10.3], [3.56, 1.69, 10.5], [2.24, 3.87, 10.29], [0.83, 6.21, 10.51], [2.16, 8.59, 10.31], [6.34, 1.66, 10.34], [4.98, 3.93, 10.51], [3.48, 6.07, 10.52], [4.89, 8.31, 10.27], [3.82, 10.64, 10.4], [7.74, 3.86, 10.42], [6.38, 6.15, 10.2], [7.62, 8.47, 10.47], [6.41, 10.76, 10.47], [11.67, 1.37, 10.37], [10.47, 3.84, 10.29], [9.01, 6.19, 10.46], [-3.11, 8.56, 10.47], [-4.46, 10.8, 10.18], [0.96, 1.47, 10.5], [-0.3, 3.81, 10.52], [-1.79, 6.28, 10.19], [1.81, 11.91, 10.83]], "top_of_the_easiest_route_A": [[5.54, 6.32, 21.01], [5.15, 9.35, 21.0], [2.75, 7.55, 20.96], [4.5, 7.74, 21.07], [11.21, 1.06, 20.9], [6.91, 1.42, 20.9], [2.03, 9.16, 20.9], [-1.2, 10.26, 21.0], [5.16, 1.6, 20.96], [-4.02, 11.43, 21.01], [-2.27, 11.63, 21.07], [4.49, 4.95, 20.89], [0.19, 5.29, 20.89], [2.04, 1.4, 20.89], [-1.2, 2.49, 20.96], [-1.53, 5.52, 21.01], [9.48, 3.67, 21.0], [-2.23, 3.91, 21.07], [-2.25, 8.87, 20.9], [6.88, 9.14, 20.9], [8.8, 5.27, 20.9], [7.87, 1.4, 22.33], [1.57, 10.0, 22.33], [10.71, 0.25, 22.33], [8.96, 0.0, 22.29], [2.17, 6.68, 22.28], [6.59, 6.1, 22.42], [4.6, 10.22, 22.42], [1.18, 5.32, 22.3], [1.52, 2.25, 22.3], [4.01, 4.08, 22.3], [2.24, 3.88, 22.2], [-4.73, 10.64, 22.42], [-0.17, 10.3, 22.42], [4.7, 2.54, 22.28], [7.78, 9.15, 22.37], [8.34, 6.04, 22.37], [-2.68, 8.09, 22.37], [-4.48, 7.76, 22.28], [9.01, 2.75, 22.42], [-0.16, 2.42, 22.28], [-1.86, 6.54, 22.42], [-5.71, 11.63, 1.37], [-0.47, 2.35, 1.54], [-1.8, 4.59, 1.66], [-3.11, 6.84, 1.65], [-4.36, 9.4, 1.65], [3.65, 0.03, 1.66], [2.27, 2.32, 1.72], [0.87, 4.64, 1.72], [-0.51, 6.89, 1.37], [-1.77, 9.26, 1.48], [-0.43, 11.61, 1.4], [4.92, 2.31, 1.54], [3.58, 4.69, 1.72], [2.26, 6.99, 1.54], [0.9, 9.22, 1.62], [8.96, 0.0, 1.68], [7.53, 2.38, 1.62], [6.22, 4.76, 1.37], [4.87, 7.02, 1.66], [3.6, 9.34, 1.4], [11.73, 0.05, 1.62], [10.27, 2.33, 1.4], [8.9, 4.66, 1.48], [7.47, 7.04, 1.65], [6.3, 9.36, 1.48], [5.49, 6.26, 12.25], [5.06, 9.41, 12.24], [2.73, 7.52, 12.34], [4.47, 7.72, 12.3], [11.28, 1.11, 12.38], [6.8, 1.13, 12.29], [2.19, 9.18, 12.32], [-1.16, 10.18, 12.34], [5.06, 1.52, 12.33], [-4.09, 11.39, 12.29], [-2.32, 11.52, 12.37], [4.39, 4.92, 12.25], [0.07, 5.08, 12.4], [2.05, 1.41, 12.26], [-1.09, 2.44, 12.28], [-1.62, 5.42, 12.34], [9.34, 3.55, 12.25], [11.11, 3.79, 12.33], [-2.22, 8.78, 12.28], [6.81, 9.24, 12.21], [8.64, 5.17, 12.2], [7.87, 1.34, 13.67], [1.57, 10.05, 13.7], [10.71, 0.18, 13.69], [8.97, 0.0, 13.65], [2.33, 6.58, 13.75], [6.46, 6.27, 13.7], [4.68, 10.21, 13.75], [1.19, 5.19, 13.7], [1.54, 2.25, 13.7], [3.97, 4.04, 13.67], [2.24, 3.83, 13.66], [-4.57, 10.57, 13.74], [-0.19, 10.29, 13.78], [4.7, 2.44, 13.74], [7.84, 9.17, 13.64], [8.18, 6.1, 13.63], [-2.83, 7.89, 13.67], [-4.57, 7.73, 13.57], [8.84, 2.79, 13.72], [-0.18, 2.43, 13.77], [-2.23, 6.24, 13.76], [5.5, 6.3, 15.16], [5.17, 9.35, 15.17], [2.74, 7.53, 15.17], [4.48, 7.73, 15.14], [11.2, 1.0, 15.17], [6.92, 1.39, 15.16], [2.02, 9.15, 15.16], [-1.23, 10.2, 15.18], [5.18, 1.58, 15.18], [-4.03, 11.42, 15.18], [4.44, -0.02, 15.15], [4.49, 4.86, 15.14], [0.19, 5.26, 15.17], [2.0, 1.39, 15.16], [-1.22, 2.42, 15.17], [-1.58, 5.42, 15.18], [9.4, 3.66, 15.15], [11.15, 3.82, 15.14], [-2.29, 8.77, 15.13], [6.92, 9.16, 15.14], [8.67, 5.26, 15.12], [7.9, 1.39, 16.59], [1.51, 10.0, 16.59], [10.69, 0.16, 16.6], [8.94, -0.03, 16.59], [2.21, 6.71, 16.61], [6.48, 6.3, 16.6], [4.7, 10.2, 16.62], [1.18, 5.28, 16.6], [1.52, 2.25, 16.6], [3.98, 4.05, 16.59], [2.22, 3.86, 16.59], [-4.52, 10.58, 16.62], [-0.25, 10.16, 16.62], [4.7, 2.44, 16.61], [7.9, 9.15, 16.58], [8.23, 6.12, 16.57], [-2.76, 7.92, 16.59], [-4.5, 7.73, 16.57], [8.92, 2.83, 16.61], [-0.24, 2.42, 16.61], [-2.03, 6.32, 16.62], [5.52, 6.32, 18.07], [5.18, 9.35, 18.07], [2.72, 7.55, 18.05], [4.47, 7.74, 18.08], [11.2, 1.01, 18.04], [6.93, 1.42, 18.04], [1.99, 9.15, 18.04], [-1.22, 10.2, 18.07], [5.18, 1.59, 18.06], [-4.01, 11.42, 18.08], [4.46, -0.02, 18.08], [4.49, 4.89, 18.03], [0.21, 5.32, 18.05], [1.99, 1.39, 18.04], [-1.21, 2.45, 18.05], [-1.54, 5.48, 18.08], [9.44, 3.67, 18.06], [-2.25, 3.87, 18.08], [-2.24, 8.77, 18.03], [6.93, 9.17, 18.04], [8.71, 5.28, 18.03], [7.92, 1.42, 19.48], [1.52, 10.02, 19.48], [10.7, 0.18, 19.48], [8.95, -0.01, 19.51], [2.23, 6.72, 19.5], [6.5, 6.31, 19.52], [4.7, 10.2, 19.52], [1.2, 5.3, 19.48], [1.52, 2.26, 19.47], [3.99, 4.06, 19.48], [2.24, 3.87, 19.49], [-4.51, 10.59, 19.53], [-0.23, 10.21, 19.52], [4.7, 2.45, 19.49], [7.9, 9.16, 19.48], [8.25, 6.14, 19.48], [-2.74, 7.95, 19.49], [-4.49, 7.75, 19.5], [8.96, 2.84, 19.52], [-0.23, 2.45, 19.49], [-2.02, 6.35, 19.53], [-4.47, 10.9, 3.81], [0.88, 1.56, 3.78], [-0.47, 3.86, 3.84], [-1.77, 6.21, 3.8], [-3.08, 8.54, 3.76], [-1.75, 10.88, 3.83], [3.64, 1.56, 3.84], [2.23, 3.88, 3.89], [0.89, 6.24, 3.75], [-0.43, 8.55, 3.83], [0.9, 10.87, 3.83], [6.29, 1.54, 3.7], [4.96, 3.88, 3.76], [3.57, 6.26, 3.81], [2.26, 8.58, 3.68], [3.6, 10.88, 3.82], [8.96, 1.57, 3.81], [7.61, 3.9, 3.81], [6.27, 6.2, 3.79], [4.93, 8.57, 3.77], [6.28, 10.88, 3.82], [11.62, 1.56, 3.7], [10.3, 3.87, 3.82], [8.94, 6.2, 3.75], [7.63, 8.59, 3.75], [-3.11, 10.11, 5.97], [2.23, 0.83, 5.96], [0.87, 3.14, 6.07], [-0.41, 5.47, 5.96], [-1.75, 7.79, 5.99], [-0.42, 10.11, 6.07], [4.96, 0.82, 6.02], [3.59, 3.12, 6.02], [2.27, 5.46, 6.0], [0.93, 7.8, 5.96], [2.23, 10.1, 6.0], [7.63, 0.81, 6.0], [6.29, 3.12, 5.99], [4.95, 5.43, 5.93], [3.59, 7.8, 5.94], [4.94, 10.09, 6.0], [10.31, 0.78, 5.98], [8.97, 3.14, 6.0], [7.64, 5.45, 5.97], [6.31, 7.79, 5.93], [-5.81, 10.12, 5.98], [12.97, 0.81, 5.98], [11.64, 3.1, 6.02], [10.32, 5.46, 5.98], [-4.44, 7.79, 5.9], [-1.8, 9.39, 8.19], [3.52, 0.07, 8.1], [2.22, 2.39, 8.21], [0.97, 4.74, 8.25], [-0.36, 7.07, 8.15], [0.93, 9.4, 8.52], [6.28, 0.07, 8.21], [4.89, 2.38, 8.27], [3.63, 4.71, 8.17], [2.32, 7.03, 8.06], [3.6, 9.37, 8.17], [8.98, 0.02, 8.26], [7.65, 2.39, 8.18], [6.32, 4.66, 8.16], [5.0, 6.97, 8.03], [6.28, 9.29, 8.18], [4.99, 11.6, 8.19], [10.32, 2.29, 8.19], [9.04, 4.68, 8.19], [7.71, 7.03, 8.11], [-4.46, 9.31, 8.14], [0.86, 0.09, 8.13], [-0.45, 2.38, 8.34], [-1.69, 4.75, 8.11], [-3.12, 7.04, 8.17], [-0.63, 8.73, 10.48], [-2.0, 11.18, 10.28], [3.34, 1.98, 10.58], [1.55, 7.39, 10.41], [0.66, 11.16, 10.71], [6.27, 1.85, 10.38], [4.95, 4.1, 10.44], [2.48, 4.89, 10.44], [4.26, 7.95, 10.2], [3.17, 10.22, 10.7], [8.9, 1.74, 10.41], [7.65, 4.08, 10.54], [6.35, 6.3, 10.14], [7.63, 8.5, 10.45], [6.12, 10.65, 10.48], [11.37, 1.15, 10.38], [10.7, 3.79, 10.25], [9.08, 6.23, 10.44], [-3.2, 8.63, 10.46], [-4.64, 10.86, 10.18], [0.71, 1.51, 10.61], [0.06, 4.1, 10.6], [-1.7, 6.29, 10.24], [-0.02, 7.69, 13.66]]}, "notes_on_the_results": {"doubts": ["For Ar as an interstitial, or on a site beside an interstitial Rh atom, at the interface: it probably lies lower just beyond the searched zone, so it may not stay at the interface."]}, "run_times": ["search for forms and paths on the learned potential PET-MAD, 31 runs (107 to 294 atoms): 2 to 7,187 s each on 8 vCPUs (AMD EPYC, AMD EPYC 9755, Intel Xeon).", "search for forms and paths on the learned potential PET-MAD, 3 runs (292 to 294 atoms): 118 to 17,848 s each on 16 vCPUs (AMD EPYC, AMD EPYC 9755, Intel Xeon).", "force constants on the learned potential PET-MAD, from which DFT's optimiser starts, 19 runs (292 to 294 atoms): 86 to 745 s each on 8 vCPUs (AMD EPYC, AMD EPYC 9755, Intel Xeon).", "r²SCAN relaxations of forms, paths and saddles in the DFT code, 28 runs (292 to 294 atoms): 13 to 229 s each on one H100.", "r²SCAN single point, with a search for lower electronic states, in the DFT code, 18 runs (107 to 294 atoms): 37 to 148 s each on one H100.", "PBEsol stresses of the perfect crystal, for its lattice, in the DFT code (1 atoms): 6 s on 16 vCPUs (AMD EPYC).", "PBEsol single point, with a search for lower electronic states, in the DFT code, 9 runs (107 to 294 atoms): 22 to 59 s each on one H100.", "RPBE stresses of the perfect crystal, for its lattice, in the DFT code (1 atoms): 5 s on 16 vCPUs (AMD EPYC).", "RPBE single point, with a search for lower electronic states, in the DFT code, 9 runs (107 to 294 atoms): 23 to 61 s each on one H100.", "r²SCAN single point, with a search for lower electronic states, in the DFT code (293 atoms): 112 s on one H200.", "PBEsol single point, with a search for lower electronic states, in the DFT code, 2 runs (108 to 293 atoms): 21 to 47 s each on one H200.", "RPBE single point, with a search for lower electronic states, in the DFT code, 2 runs (108 to 293 atoms): 22 to 56 s each on one H200.", "r²SCAN relaxations of forms, paths and saddles in the DFT code, 4 runs (107 to 108 atoms): 335 to 738 s each on 8 vCPUs (AMD EPYC 9755)."]}